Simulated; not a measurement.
{"formula": "DyCoC2", "space_group": "Amm2", "property": "optical response and colour of a metal", "method": {"name": "r²SCAN", "program": "our DFT code", "known_error": "In our tests on 21 metals, its reflectance near 633 nm missed the measured one by 4 percentage points in the median, but by 19 to 28 in copper, TiN and AuAl₂, and in an earlier test by 38 in VN."}, "notes": ["The spectrum is that of independent particles, without local fields or spin–orbit coupling. The free electrons' damping isn't calculated, but taken as 0.1 eV. The transitions between bands are smeared by 0.1 eV, and their lifetimes, which would smooth peaks and dips, are left out.", "A reflectance is a flat surface's at normal incidence, and the colour is that of its mirror reflection in daylight. They and ε are means over polarisations. The film is free-standing and has that mean ε, and the sunlight is AM1.5G. The sphere is far smaller than the wavelength, and a value for a range is a mean over photon energy. The dip is the lowest clear local minimum from 390 to 750 nm, and its place is only rough.", "The lowest plasmon is taken as the first energy at which ε₁ rises through zero with an ε₂ under 2, or under 5 if that zero is sharp. The strongest peak of energy loss can lie far higher. Over 8 eV ε₁ often grazes zero, so the plasmon can be many eV wide, and another zero could have counted. Its energy hasn't been tested against measurement.", "The remaining notes are on the crystal's structure and ground state.", "The crystal lies 5 meV per atom above another structure of this formula, one built by analogy with a form of SmCoC₂, in space group Cc.", "r²SCAN puts the magnetic metals Cr, Fe and Co too low in energy beside many of their compounds, so one that has been made can seem unstable, most of all where that element is among its competing phases."], "values": {"unscreened_plasma_energy_of_free_electrons_eV": 2.28, "least_unscreened_plasma_energy_over_polarisations_eV": 2.08, "polarisation_of_plasmon_and_onset": "along a", "lowest_plasmon_eV": 16.21, "interband_onset_eV": null, "reflectance_percent": {"450 nm": 40, "550 nm": 33, "633 nm": 36, "650 nm": 38}, "permittivity_at_633_nm": {"ε1": 4.9, "ε2": 12}, "dip_in_reflectance": {"wavelength_nm": 560, "reflectance_percent": 33}, "interband_ε2": {"0.5 eV": 8.2, "0.75 eV": 24, "1 eV": 17, "1.25 eV": 16, "1.5 eV": 13, "2 eV": 11, "3 eV": 12, "5 eV": 6.1}, "colour_CIELAB": {"L*": 65, "a*": 4, "b*": -7, "C*": 7}, "sunlight_absorbed_by_an_opaque_piece_percent": 56, "daylight_through_a_10_nm_film_percent": 40, "width_of_hyperbolic_range_eV": 0.27, "absorption_of_a_small_sphere_in_water_um2_per_um3": {"400 to 700 nm": 13, "700 to 1350 nm": 8.2}, "mean_interband_ε2_from_800_to_2500_nm": 17}, "structure": {"cell": {"a": 3.561, "b": 4.467, "c": 5.956}, "sites": [["Dy", "2a", 0, 0, 0], ["Co", "2b", 0.5, 0, 0.3848], ["C", "4e", 0.5, 0.154, 0.693]], "relaxed_in": "r²SCAN", "starting_structure": "a calculated one from the Materials Project"}, "ground_state": {"method": "r²SCAN", "program": "our DFT code", "energy_above_hull_meV_per_atom": 5, "magnetic_order_without_4f_moments": "none"}, "notes_on_the_results": {"notes": ["Our DFT code found the electrons' ground state again for the spectrum, with its own PAW datasets, at the structure that an earlier build had relaxed. The spectrum's ε₁ includes, at each photon energy, the part from the empty bands above those that are summed, and from the atoms' cores where their datasets allow that.", "The free electrons' plasma energy is 2.28 eV (2.5 along a, 2.1 along b and 2.2 along c). The plasmon is given for light polarised along a, where the crystal conducts best. That polarisation's ε₁ first rises through zero at 0.45 eV, but with an ε₂ of 20 that is too damped to count as a plasmon. The lowest zero that is sharp, or has little loss, is the plasmon at 16.21 eV.", "Up to 8 eV, the mean ε₂ of the transitions between bands has local peaks of 23 at 0.8 eV and 13 at 2.8 eV. For light polarised along a, the ε₂ of the transitions between bands is already over 1 at 0.3 eV, the lowest energy that is looked at, so no onset is given. A clear window, in which it stays under 1 just above the plasmon, is looked for only where the plasmon lies under 5 eV.", "At 633 nm, by axis, ε is 2.8 + 3.3i along a, 11 + 20i along b and 1.2 + 12i along c. Depending on the polarisation, it reflects 17% along a, 48% along b and 44% along c, a contrast of 32 points by the unrounded values.", "Between 0.5 and 5 eV, a small sphere of it in water absorbs with its most prominent peak at 4.44 eV, where its cross-section for each volume is 48 μm² per μm³ and ε is 1.1 + 4.7i for the polarisation that absorbs most. The sphere's plasmon needs ε₁ near −3.5 and a small ε₂.", "From 1.11 eV to 1.38 eV the crystal is hyperbolic: ε₁ is negative for one polarisation and positive for another, and in both larger in size than ε₂. The loss matters least at 1.28 eV, where ε is −9.0 + 8.6i along a, 18 + 17i along b and 13 + 22i along c. Its lower end is set by the negative ε₁, and just beyond it ε is −15 + 15i along a. Its upper end is set by the negative ε₁, and just beyond it ε is −6.0 + 6.1i along a.", "The 4f electrons of Dy are held in the core, so their absorption is missing.", "ε₁ only grazes zero at the plasmon of 16.21 eV, so a small change in ε₁ would remove that crossing. At energies just above the plasmon it stays under 0.02, and it turns negative again at 16.50 eV. Its widest positive stretch after that is from 17.54 eV to the spectrum's end, at 24.00 eV.", "The remaining notes are on the crystal's structure and ground state.", "Dy is calculated as trivalent, with its 4f electrons held in the core, so their moment and levels are left out. For the structure and ground state, its PAW file is pslibrary's, regenerated with an added f projector that was set by agreement with VASP."]}, "run_times": {"this_property": ["Our DFT code, r²SCAN single point with independent-particle optics (4 atoms, 1,200 k-points, 28 empty bands, k·p interpolation between 600 of the k-points): 49 s on 16 vCPUs (Intel Xeon)."]}}